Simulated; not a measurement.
{"material": "AuCd", "structure_type": "space group Pmma", "space_group": "Pmma (51)", "method": "Plane-wave PAW DFT, on a perfect, fully ordered crystal. r²SCAN, PBEsol and RPBE each relaxed it at 0 K within its space group, and searched its primitive cell for a lower electronic or magnetic state. Each keeps its own lattice. The main method is r²SCAN, whose lattice and moments any further method takes, with no such search. Spin–orbit coupling is left out unless it's named. The linearised Boltzmann equation was solved with harmonic phonons and their couplings from density-functional perturbation theory. It leaves out thermal expansion, anharmonicity, defects, and scattering by other electrons or by spins. A mean resistivity is that of the mean conductivity. A mean free path is the Fermi surface's ρλ over the resistivity, unless it's weighted by the current.", "lab_check": "This method missed its lab check. At room temperature the main method differed from the measured phonon-limited resistivities of 10 compounds by a factor of 1.6 on average (7 too low). Studies of one compound can differ by 70%. It differed from 16 less certain values, most of which include defects' resistance, by a factor of 1.9 on average (15 too low).", "conventional_cell_by_method": {"r²SCAN": {"a_A": 4.7929, "b_A": 3.1904, "c_A": 4.9176}, "PBEsol": {"a_A": 4.7721, "b_A": 3.0935, "c_A": 4.9302}, "RPBE": {"a_A": 4.8837, "b_A": 3.3014, "c_A": 5.0073}}, "primitive_cell_in_r²SCAN": {"vectors_A": [[4.7929, 0.0, 0.0], [0.0, 3.1904, 0.0], [0.0, 0.0, 4.9176]], "fractional_sites": [["Au", 0.25, 0.0, 0.1985], ["Au", 0.75, 0.0, 0.8015], ["Cd", 0.25, 0.5, 0.7036], ["Cd", 0.75, 0.5, 0.2964]]}, "by_method": {"r²SCAN": {"resistivity_uohm_cm": {"295 K": {"along a": 6.83, "along b": 8.27, "along c": 8.12, "mean": 7.69}, "373 K": {"along a": 8.67, "along b": 10.5, "along c": 10.3, "mean": 9.75}, "673 K": {"along a": 15.7, "along b": 19.0, "along c": 18.6, "mean": 17.7}}, "at_295_K": {"mean_free_path_nm": {"along a": 13.0, "along b": 11.4, "along c": 11.8}, "current_weighted_mean_free_path_nm": {"along a": 13.4, "along b": 12.2, "along c": 12.2}}, "on_the_0_K_Fermi_surface": {"electron_phonon_coupling": 0.488, "transport_coupling": {"along a": 0.499, "along b": 0.562, "along c": 0.53}, "log_mean_phonon_meV": 5.92, "squared_plasma_energy_eV2": {"along a": 85.0, "along b": 77.8, "along c": 75.9}}}, "PBEsol": {"resistivity_uohm_cm": {"295 K": {"along a": 5.25, "along b": 6.44, "along c": 6.4, "mean": 5.98}, "373 K": {"along a": 6.67, "along b": 8.19, "along c": 8.13, "mean": 7.59}, "673 K": {"along a": 12.1, "along b": 14.9, "along c": 14.7, "mean": 13.8}}, "at_295_K": {"mean_free_path_nm": {"along a": 16.5, "along b": 13.8, "along c": 15.0}, "current_weighted_mean_free_path_nm": {"along a": 17.1, "along b": 15.1, "along c": 15.6}}, "on_the_0_K_Fermi_surface": {"electron_phonon_coupling": 0.376, "transport_coupling": {"along a": 0.374, "along b": 0.447, "along c": 0.394}, "log_mean_phonon_meV": 7.06, "squared_plasma_energy_eV2": {"along a": 83.0, "along b": 78.4, "along c": 71.7}}}, "RPBE": {"resistivity_uohm_cm": {"295 K": {"along a": 9.31, "along b": 11.3, "along c": 11.0, "mean": 10.5}, "373 K": {"along a": 11.8, "along b": 14.3, "along c": 14.0, "mean": 13.3}, "673 K": {"along a": 21.3, "along b": 26.0, "along c": 25.2, "mean": 24.0}}, "at_295_K": {"mean_free_path_nm": {"along a": 9.85, "along b": 8.85, "along c": 8.94}, "current_weighted_mean_free_path_nm": {"along a": 10.2, "along b": 9.41, "along c": 9.28}}, "on_the_0_K_Fermi_surface": {"electron_phonon_coupling": 0.602, "transport_coupling": {"along a": 0.618, "along b": 0.676, "along c": 0.662}, "log_mean_phonon_meV": 4.65, "squared_plasma_energy_eV2": {"along a": 77.2, "along b": 68.5, "along c": 69.6}}}, "r²SCAN with spin–orbit coupling": {"resistivity_uohm_cm": {"295 K": {"along a": 8.35, "along b": 10.4, "along c": 10.2, "mean": 9.53}, "373 K": {"along a": 10.6, "along b": 13.1, "along c": 12.9, "mean": 12.1}, "673 K": {"along a": 19.1, "along b": 23.7, "along c": 23.2, "mean": 21.8}}, "at_295_K": {"mean_free_path_nm": {"along a": 10.8, "along b": 9.14, "along c": 9.7}, "current_weighted_mean_free_path_nm": {"along a": 11.2, "along b": 10.0, "along c": 10.1}}, "on_the_0_K_Fermi_surface": {"electron_phonon_coupling": 0.575, "transport_coupling": {"along a": 0.584, "along b": 0.694, "along c": 0.632}, "log_mean_phonon_meV": 5.15, "squared_plasma_energy_eV2": {"along a": 81.1, "along b": 75.1, "along c": 71.9}}}}, "mean_resistivity_at_295_K": {"range_across_methods_as_percent_of_their_mean": 54.0, "over_copper's_in_the_same_functional": {"r²SCAN": 4.63, "PBEsol": 3.69, "RPBE": 5.62, "r²SCAN with spin–orbit coupling": 5.75}}, "convergence_in_r²SCAN_at_295_K": {"meshes": {"electrons": [12, 20, 12], "phonons": [3, 4, 3], "scattering": [12, 20, 12]}, "compared_with": "only a scattering mesh of half the divisions", "largest_change_of_the_resistivity_along_an_axis_percent": 0.5}, "run_times": ["r²SCAN relaxation of the crystal, with a search for lower electronic states, in the DFT code (4 atoms): 118 s on 32 vCPUs (AMD EPYC 9755).", "PBEsol relaxation of the crystal, with a search for lower electronic states, in the DFT code (4 atoms): 51 s on 32 vCPUs (AMD EPYC).", "RPBE relaxation of the crystal, with a search for lower electronic states, in the DFT code (4 atoms): 79 s on 32 vCPUs (AMD EPYC 9755).", "r²SCAN phonons and phonon-limited resistivity, in the DFT code, 2 runs (4 atoms): 67 to 73 s each on one H100.", "PBEsol phonons and phonon-limited resistivity, in the DFT code (4 atoms): 49 s on one H100.", "RPBE phonons and phonon-limited resistivity, in the DFT code (4 atoms): 655 s on 32 vCPUs (AMD EPYC 9755).", "r²SCAN with spin–orbit coupling phonons and phonon-limited resistivity, in the DFT code (4 atoms): 3,578 s on 32 vCPUs (AMD EPYC).", "PBEsol phonons and phonon-limited resistivity, in the DFT code (4 atoms): 571 s on 32 vCPUs (Intel Xeon).", "RPBE phonons and phonon-limited resistivity, in the DFT code (4 atoms): 103 s on one H100.", "r²SCAN with spin–orbit coupling phonons and phonon-limited resistivity, in the DFT code (4 atoms): 251 s on one H100."]}